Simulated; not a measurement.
{"property": "XPS core-level shifts at a defect", "host": "wurtzite AlN", "formula": "AlN", "space_group": "P6_3mc", "defect": "Ca on a site of Al next to Zr on a site of Al", "symbol": "Ca_Al–Zr_Al(0)", "charge": 0, "series": ["Core-level shifts of Ca in wurtzite AlN", "Core-level shifts of Zr in wurtzite AlN", "Core-level shifts of the host's atoms around a guest on a site of Al next to Zr on a site of Al in wurtzite AlN"], "method": "Every value is calculated by DFT, and not measured, in the plane-wave PAW program VASP 6.6.1. The cell has 160 sites, on a lattice from r²SCAN in our DFT code, with one mean-value k-point, a cutoff of 410 eV and the PAW files Al_GW, Ca_sv, N and Zr_sv. The start is the lowest state of this charge in an earlier search of many sites, shapes and spins, in r²SCAN and HSE06. Its relaxation is in the meta-GGA r²SCAN, as a closed shell. That state's bonds, charges and core levels are used to choose at most three atoms, within 5.5 Å of the defect. On that structure, r²SCAN, the screened hybrid HSE06 and the GGA PBEsol give each one's binding energy as the difference of two total energies (ΔSCF), without and with a whole core hole. Its electron leaves the cell, the valence electrons relax, and the atoms and the other core electrons are held. The hole has no spin, and there is no spin–orbit coupling. Such an energy holds a constant of the PAW file, so only its shift is given, from a reference in the same supercell. Our own code aligns each cell with the perfect one by its far atoms' core levels, and takes out the potential of a charged defect's images, as Kumagai and Oba's point charges (Phys. Rev. B 89, 195205) in the crystal's calculated static permittivity. Bader charges are from critic2, with the smooth valence density summed in the whole density's basins, so they can differ from all-electron ones. The warm-ups start from neutral atoms' density, which in a charged cell draws a harmless warning from VASP's mixer (BRMIX).", "definitions": "A positive shift is to a higher binding energy. It's that between two peaks of one sample, with one Fermi level, in the limit of few defects. A defect that moves the Fermi level also moves all the peaks together, which isn't counted. A charged defect's own potential is counted, with no screening by free carriers or by a nearby defect of the other sign. The initial-state part is from the Kohn–Sham core level in the ground state, and the screening part is the rest, which is negative where the electrons screen the hole better than at the reference. The final state is the one that an SCF with a closed shell reached, and there are no satellites, widths or intensities. Few atoms lie beside a dilute defect, so a shift doesn't show that its peak could be seen. A small v is a vacancy.", "lab_check": "This method missed its lab check, whose mark was a mean miss of 25%. On 36 shifts of a host's atom with one or two known bonds changed, r²SCAN's mean miss was 0.63 eV, or 56% of the measured shifts' mean size (59% in HSE06 and 52% in PBEsol). Of the 34 that were measured at 0.3 eV or more, it gave 33 the right sign and 1 almost no shift, but it gave the smaller shift of Si–H in silicon the wrong sign. All are lines of O, C, Si, Ge or As, so no metal's line was checked, and none was measured at a lone defect in a bulk crystal. They are of the same bond at a surface, at an interface or in a film, where its strain, screening and charge differ. Our shift was too large in 13 of the 14 where our defect was charged (mostly O–H), and too small in 15 of the 22 where it was neutral. On 6 shifts between two forms of a guest, mostly in heavily doped or implanted samples, r²SCAN's mean miss was 2.55 eV (89%), with every sign right. Most of that miss is from two shifts in SiO₂ between forms of opposite charge, which it made about 2.5 times too large.", "known_error": "In our tests in r²SCAN, a cell about twice as large moved 35 shifts at 16 charged defects by a mean 0.02 eV (1.5% of their mean size) and at most 0.08, and 12 shifts at 6 neutral ones by a mean 0.04 eV (6%) and at most 0.15, at a deep defect in silicon. A cutoff of 600 eV with harder PAW files for the light elements moved 20 shifts by a mean 0.01 eV (0.7%). Like atoms' core levels in the perfect cells differ by up to 0.04 eV, and mostly by under 0.01, so a shift of under 0.1 eV means little. Searching 61 defects again, with three times the random moves, found a lower state at 7 of their 183 stable charges (4%).", "lines": [{"line": "Ca 2p", "atom": "Ca1", "which": "the defect's own Ca", "neighbours_in_r²SCAN": "4 N at 2.19 to 2.23 Å", "Bader_charge_in_r²SCAN_e": 1.39, "against": "the line of Ca_Al(-1) in the same crystal", "shift_eV": {"r²SCAN": 0.65, "HSE06": 0.65, "PBEsol": 0.63}, "agreement_between_methods": "The three methods agree on the sign. They span 0.02 eV, or 3% of their mean size.", "parts_in_r²SCAN_eV": {"initial_state": 0.68, "screening": -0.03}, "alignment_and_images_included_in_r²SCAN_eV": 0.49, "reference_sites_in_r²SCAN": [{"neighbours": "4 N at 2.19 to 2.25 Å", "Bader_charge_e": 1.39}]}, {"line": "Zr 3d", "atom": "Zr2", "which": "the defect's own Zr", "neighbours_in_r²SCAN": "5 N at 2.00 to 2.82 Å", "Bader_charge_in_r²SCAN_e": 2.24, "against": "the line of Zr_Al(+1) in the same crystal", "shift_eV": {"r²SCAN": -0.74, "HSE06": -0.75, "PBEsol": -0.73}, "agreement_between_methods": "The three methods agree on the sign. They span 0.02 eV, or 3% of their mean size.", "parts_in_r²SCAN_eV": {"initial_state": -0.72, "screening": -0.02}, "alignment_and_images_included_in_r²SCAN_eV": -0.39, "reference_sites_in_r²SCAN": [{"neighbours": "5 N at 2.04 to 2.91 Å", "Bader_charge_e": 2.26}]}, {"line": "N 1s", "atom": "N3", "which": "the N whose bonds the defect changes most, or one of several such, which is on or near a site of its own, 2.0 Å from the nearest part of the defect", "neighbours_in_r²SCAN": "2 Al at 1.85 Å, 1 Zr at 2.00 Å and 1 Ca at 2.23 Å", "Bader_charge_in_r²SCAN_e": -2.06, "against": "the line of N in the perfect crystal", "shift_eV": {"r²SCAN": -0.53, "HSE06": -0.52, "PBEsol": -0.47}, "agreement_between_methods": "The three methods agree on the sign. They span 0.06 eV, or 12% of their mean size.", "parts_in_r²SCAN_eV": {"initial_state": -0.21, "screening": -0.32}, "alignment_and_images_included_in_r²SCAN_eV": 0.11, "reference_sites_in_r²SCAN": [{"neighbours": "4 Al at 1.89 to 1.90 Å", "Bader_charge_e": -2.4}]}], "structure_in_r²SCAN": {"shape": "One Ca lies on a 4-fold site of Al, with 4 N at 2.19 to 2.23 Å. One Zr lies on a 4-fold site of Al, with 5 N at 2.00 to 2.82 Å. Those two atoms are 3.24 Å apart.", "largest_force_eV_per_Å": 0.02, "triplet_above_the_closed_shell_at_this_structure_and_k_point_eV": 4.55, "nearest_and_most_shifted_atoms": {"columns": "atom, x, y and z (Å from the defect's middle), Bader charge (e), and initial-state shift (eV; Al 2p, Ca 2p, N 1s and Zr 3d) from its own site in the perfect crystal, or for one of the defect's own atoms from its reference", "rows": ["Ca1 0.000 -0.932 1.327 +1.39 +0.68", "Zr2 0.000 0.933 -1.327 +2.24 -0.72", "N3 -0.001 1.197 0.654 -2.06 -0.21", "N4 -1.729 1.893 -1.843 -2.19 +0.28", "N5 1.730 1.893 -1.842 -2.19 +0.28", "N6 0.001 -1.093 -1.766 -2.21 +0.39", "N7 -1.804 -1.957 0.622 -2.31 -0.99", "N8 1.804 -1.959 0.622 -2.31 -0.99", "N9 0.000 -0.905 3.549 -2.32 -0.77", "N10 0.001 0.884 -4.148 -2.39 +0.72", "Al11 -1.620 1.823 -3.733 +2.40 +0.24", "Al12 1.621 1.823 -3.733 +2.40 +0.24", "Al13 0.002 -0.981 -3.686 +2.39 +0.35", "Al14 1.568 -1.815 3.873 +2.40 -0.21", "Al15 -1.568 -1.814 3.873 +2.39 -0.21", "Al16 -0.002 0.906 3.876 +2.39 -0.18", "Al17 -1.600 -3.639 1.304 +2.40 -0.29", "Al18 0.001 0.885 -6.121 +2.39 +0.40"]}, "references": {"Ca_Al(-1)": "One Ca lies on a 4-fold site of Al, with 4 N at 2.19 to 2.25 Å.", "Zr_Al(+1)": "One Zr lies on a 4-fold site of Al, with 5 N at 2.04 to 2.91 Å."}, "primitive_cell_Å": ["3.1071 0.0000 0.0000", "-1.5536 2.6908 0.0000", "0.0000 0.0000 4.9789"], "supercell_matrix": [[-4, 0, 0], [1, -2, 2], [2, 5, 0]], "nearest_image_Å": 12.4}, "run_times": ["r²SCAN relaxation in VASP, with core levels and a triplet's single point, 3 runs (160 atoms): 414 to 696 s each on 16 vCPUs (AMD EPYC, Intel Xeon).", "r²SCAN relaxation of the perfect cell in VASP, with core levels (160 atoms): 205 s on 16 vCPUs (AMD EPYC).", "r²SCAN single point in VASP, and its Bader charges in critic2, 4 runs (160 atoms): 173 to 378 s each on 16 vCPUs (AMD EPYC, Intel Xeon).", "r²SCAN single points without a core hole and with each, in VASP, from a semilocal warm-up, 4 runs (160 atoms): 313 to 1,850 s each on 16 vCPUs (AMD EPYC, Intel Xeon).", "HSE06 single point without a core hole, in VASP, from a semilocal warm-up, 4 runs (160 atoms): 393 to 627 s each on 16 vCPUs (AMD EPYC, Intel Xeon).", "HSE06 single point with a core hole, in VASP, from a semilocal warm-up, 6 runs (160 atoms): 390 to 844 s each on 16 vCPUs (AMD EPYC, Intel Xeon).", "PBEsol single points without a core hole and with each, in VASP, from a semilocal warm-up, 4 runs (160 atoms): 100 to 429 s each on 16 vCPUs (AMD EPYC, Intel Xeon).", "PBEsol single point without a core hole, in VASP, from a semilocal warm-up (160 atoms): 59 s on 16 vCPUs (Intel Xeon)."]}